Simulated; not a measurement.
{"formula": "CaZn2P2", "space_group": "P-3m1", "property": "an insulator's gap by GW with its levels iterated, and r²SCAN's screening held", "method": {"name": "evGW₀, starting from the crystal as relaxed in r²SCAN", "program": "VASP 6.6.1; our DFT code", "as_run": ["evGW₀, by VASP on top of our DFT code's G₀W₀, on the structure that r²SCAN relaxed in our DFT code, without spin–orbit coupling or phonons. The levels in G are iterated, while the orbitals and the screening stay r²SCAN's."], "by_quantity": ["band gap, least direct gap: evGW₀"], "in_general": "The quasiparticle levels are put back into the Green's function until they reproduce themselves, while the orbitals and the screening stay r²SCAN's. That suits s and p semiconductors, and fails where r²SCAN's bands are poor. Spin–orbit coupling and phonons are left out. On nine simple solids it missed measured gaps, with phonons' effect removed, by 0.1 eV on average and 0.4 at worst. Our DFT code calculates the first step and VASP the further cycles. Our own scripts extrapolate the first step in plane waves and k-points, add the cycles' change, and interpolate onto denser bands."}, "notes": ["evGW₀, by VASP on top of our DFT code's G₀W₀, on the structure that r²SCAN relaxed in our DFT code, without spin–orbit coupling or phonons. The levels in G are iterated, while the orbitals and the screening stay r²SCAN's."], "values": {"band_gap_by_evGW₀_in_eV": 1.89, "least_direct_gap_by_evGW₀_in_eV": 2.15}, "structure": {"cell": {"a": 4.013, "c": 6.812}, "sites": [["Ca", "1a", 0, 0, 0], ["Zn", "2d", "1/3", "2/3", 0.3668], ["P", "2d", "1/3", "2/3", 0.7367]], "relaxed_in": "r²SCAN", "starting_structure": "a measured one from the Crystallography Open Database"}, "notes_on_the_results": {"notes": ["Band gap by evGW₀: 1.89 eV, indirect, from Γ to M. The least direct gap is 2.15 eV, at Γ.", "Between the two edge states r²SCAN gives a gap of 1.12 eV, one step of GW from it gives 1.77 and evGW₀ gives 1.89.", "One step keeps only the share Z of the correction, 0.77 at the top and 0.79 at the bottom, and iterating the levels restores part of the rest.", "Convergence: the first step is our DFT code's, extrapolated in its k-mesh and basis, with a remainder that is fitted to higher cutoffs in small cells. What the cycles add to it is VASP's, on 32 k-points with the screening cut off at 100 eV. The numerical error is about ±0.08 eV, its largest part from the first step's extrapolations."], "on_the_method": {"caveats": ["The numerical error is about ±0.08 eV, its largest part from the first step's extrapolations."], "uncertainty_of_the_calculation": {"band gap": "0.08 eV"}}}, "run_times": {"this_calculation": ["Our DFT code, G₀W₀@r²SCAN quasiparticle energies with their ground state, 5 runs (5 atoms): from 7 s (2×2×2 k-mesh, 238 bands, 100 eV screening cutoff) to 33 s (144 k-points, 238 bands, 100 eV screening cutoff) on 4 vCPUs (AMD EPYC), summing to 88 s.", "Our DFT code, G₀W₀@r²SCAN quasiparticle energies with their ground state (5 atoms, 2×2×2 k-mesh, 1,756 bands, 400 eV screening cutoff): 14 s on 16 vCPUs (AMD EPYC).", "Our DFT code, r²SCAN single point with band energies, 2 runs (5 atoms, 144 k-points): 2 s (bands at 26 k-points) and 4 s (bands at 4 k-points) on 4 vCPUs (AMD EPYC)."]}}